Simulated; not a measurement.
{"formula": "C11H13ClN2O2", "space_group": "P2_1", "property": "point defect", "of": {"defect": "N vacancy", "site_is_one_of": [["N", "2a", 0.1361, 0.5588, 0.9072], ["N", "2a", 0.1487, 0.1752, 0.6062]]}, "method": {"name": "DD-RSH-CAM supercell at one k-point, with the atoms held where r²SCAN+rVV10 left them after a search in PBEsol, and corrected for its size", "program": "VASP 6.6.1, with our DFT code for the band gap and the permittivities, and pydefect 0.10.1 for the correction", "known_error": "Seven anion vacancies' levels were 0.2 eV from measured ones on average."}, "notes": ["Charges from +3 to −1 were calculated, in a supercell of 116 atoms whose images lie 9.1 Å apart. There, at one mean-value k-point, away from Γ, VASP relaxed nine defect structures with PBEsol, and then, with r²SCAN+rVV10, the best at each charge that the defect held. A relaxation stops, often at its first step in the second functional, once it is predicted to gain under 4 meV more in the first or 8 meV in the second, and that gain is counted. One that runs out of steps may have up to 50 meV left. The size correction (after Kumagai and Oba) uses a static permittivity of 3.5 to 4.1 by axis.", "Only the nearest neighbours are listed, so longer bonds may be left out.", "The remaining notes are on the crystal's structure and ground state.", "In a crystal of molecules, the gap in r²SCAN+rVV10 was typically 35 to 45% narrower than by G₀W₀ in our tests."], "caution": "Some of these results are doubtful; see the notes after them.", "values": {"host_band_gap_eV": 5.83, "stable_charges": [1, 0, -1], "transition_levels": [{"charges": "+1/0", "above_valence_band_eV": 0.15, "below_conduction_band_eV": 5.67}, {"charges": "0/-1", "above_valence_band_eV": 4.17, "below_conduction_band_eV": 1.65}]}, "structure": {"cell": {"a": 7.394, "b": 5.247, "c": 14.329, "beta": 99.12}, "sites": [["C", "2a", 0.0016, 0, 0.3384], ["C", "2a", 0.0213, 0.7832, 0.3986], ["C", "2a", 0.1562, 0.1463, 0.3293], ["C", "2a", 0.188, 0.5172, 0.7023], ["C", "2a", 0.1899, 0.7095, 0.4492], ["C", "2a", 0.2738, 0.3148, 0.6666], ["C", "2a", 0.2721, 0.7167, 0.7703], ["C", "2a", 0.3089, 0.6305, 0.8737], ["C", "2a", 0.3237, 0.0728, 0.3791], ["C", "2a", 0.3408, 0.8577, 0.4383], ["C", "2a", 0.4406, 0.4081, 0.89], ["H", "2a", 0.0415, 0.7051, 0.8927], ["H", "2a", 0.079, 0.3917, 0.8775], ["H", "2a", 0.1545, 0.532, 0.9799], ["H", "2a", 0.1463, 0.312, 0.2837], ["H", "2a", 0.1787, 0.0233, 0.5677], ["H", "2a", 0.1825, 0.8834, 0.7663], ["H", "2a", 0.2031, 0.5415, 0.4938], ["H", "2a", 0.323, 0.8082, 0.1365], ["H", "2a", 0.3692, 0.7897, 0.917], ["H", "2a", 0.4035, 0.7816, 0.7535], ["H", "2a", 0.4163, 0.2605, 0.6793], ["H", "2a", 0.4451, 0.1823, 0.372], ["H", "2a", 0.4746, 0.8054, 0.4758], ["O", "2a", 0.4092, 0.2148, 0.9313], ["O", "2a", 0.4101, 0.9544, 0.1467], ["N", "2a", 0.1361, 0.5588, 0.9072], ["N", "2a", 0.1487, 0.1752, 0.6062], ["Cl", "2a", 0.111, 0.5607, 0.1247]], "relaxed_in": "r²SCAN+rVV10", "starting_structure": "a measured one from the Crystallography Open Database"}, "ground_state": {"method": "r²SCAN+rVV10", "program": "our DFT code", "energy_above_hull_meV_per_atom": 155, "magnetic_order": "none"}, "notes_on_the_results": {"notes": ["VASP then ran DD-RSH-CAM on three of the defect's structures and on the perfect cell, with the atoms held. Those are the states that were stable in r²SCAN or might become so, and the hybrid hasn't tested any other charge. The valence-band top is the perfect cell's highest level, moved by r²SCAN's step from its k-point to the true top, and the gap of 5.8 eV is DD-RSH-CAM's by our DFT code. DD-RSH-CAM's share of exact exchange falls from 100% at short range to 36% at long range, which is the inverse of the crystal's electronic permittivity, and is half way between at 0.4 Å.", "As the Fermi level rises through the gap, the defect's charge goes from +1 to 0, then −1. (+1/0) lies 0.15 eV above the valence-band top and 5.67 eV below the conduction-band bottom. (0/−1) lies 4.17 eV above the valence-band top and 1.65 eV below the conduction-band bottom.", "Counting from the valence-band top, the study from r²SCAN+rVV10's energies, in HSE06's gap of 4.2 eV, has (0/−1) at 3.10 eV. That puts (0/−1) 1.08 eV below HSE06's conduction-band bottom.", "At a charge of +1, its nearest H (at first 1.01 Å away) moves about 0.35 Å inwards, and one C and one H have formed a bond of 1.09 Å. At a charge of 0, with one unpaired electron and 65% of the atoms' spin on one C, one H atom nearby moves 1.0 Å, and then has 1 C at 1.09 Å, while one other H atom moves 0.5 Å away from the site. At a charge of −1, one H atom nearby moves 1.2 Å, into the empty site, and then has 1 C at 1.09 Å.", "At a charge of −1, DD-RSH-CAM leaves a force of 1.0 eV/Å, net of any in the perfect cell, on an atom, so that state might gain up to some tenths of an eV by relaxing.", "It didn't settle on every site, so a lower one may have been missed.", "In the study in r²SCAN, the last hole at a charge of +1 is bound hardly more deeply, if at all, than one that traps itself in the perfect crystal, which gains perhaps 0.27 eV with its self-interaction avoided. So it may belong or pass to the host, and that charge may not be stable. In our tests on nine oxides of Zn, Cd or main-group metals, DD-RSH-CAM's gap was always wider than the measured one, by 0.7 eV on average. So this gap may be too wide, and levels may lie nearer one edge or both than is given."]}, "run_times": {"this_property": ["Our DFT code, r²SCAN DFPT permittivity and Born charges with their ground state (58 atoms, 18 k-points, further k-points of its own for the field's response): 98 s on 16 vCPUs (Intel Xeon).", "Our DFT code, RPA@r²SCAN dielectric matrix at one q-point with its ground state (58 atoms, 2 k-points, 2,290 empty bands, 100 eV screening cutoff): 6.2 min on 16 vCPUs (Intel Xeon).", "Our DFT code, DD-RSH-CAM single point (58 atoms, 12 k-points): 2.6 min on 16 vCPUs (Intel Xeon).", "Our DFT code, DD-RSH-CAM's screened stand-in single point with band energies (58 atoms, 12 k-points, bands at 3 k-points): 4.3 min on 16 vCPUs (Intel Xeon).", "Our DFT code, r²SCAN single point, 2 runs (58 atoms): 9 s (18 k-points) and 27 s (80 k-points) on 16 vCPUs (Intel Xeon).", "Our DFT code, r²SCAN single point with band energies, 4 runs (58 atoms): from 13 s (18 k-points, bands at 12 k-points) to 22 s (18 k-points, bands at 55 k-points) on 16 vCPUs, summing to 71 s.", "Our DFT code, HSE06 single point with band energies (58 atoms, 12 k-points, bands at 3 k-points): 3.3 min on 16 vCPUs (Intel Xeon).", "Our DFT code, r²SCAN DFPT Γ-point phonons, permittivity and Born charges with their ground state (58 atoms, 18 k-points, further k-points of its own for the field's response): 6.6 min on 16 vCPUs (Intel Xeon).", "pydefect, finite-size charge corrections, 10 runs: 2 to 3 s each on 4 vCPUs, summing to 25 s.", "Its runs, timed or not, include those on the perfect crystal, and the semilocal search for the defect's structures."]}}